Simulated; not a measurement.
{"title": "The residual resistivity of Mo (bcc) with Ti on sites of Mo, 25.0 for each 100 of all its sites", "composition, at.%": {"Mo": 75.0, "Ti": 25.0}, "the perfect crystal": "Mo (bcc), Im-3m (229)", "series": ["The residual resistivity of Mo (bcc) with Ti on sites of Mo", "The residual resistivity of Mo (bcc) with defects, about 25 for each 100 of all the crystal's sites", "The residual resistivity of metals with Ti on sites of the host, about 25 for each 100 of all the crystal's sites"], "method": "The Kubo–Greenwood formula, summed by our own script on the levels and velocities of plane-wave PAW DFT in VASP 6.6.1, in r²SCAN, PBEsol and LDA, all on structures that PBEsol relaxed at 400 eV on 2×2×2 k-points. Each method has one self-consistent run on each cell, on 8 other inequivalent k-points, at 400 eV, with a Gaussian smearing of 0.1 eV and the PBE PAW datasets Ti_pv and Mo. The runs have no spin, and no moments were tried. A periodic cell conducts perfectly by itself, so each one's conductivity, as a mean over directions, was summed with an added scattering rate η of 0.1 to 0.5 eV (a Lorentzian's half width), and fitted to 1/(ρ + aη) + cη. The result is the cells' mean ρ, and the extrapolation is our own. The atoms are at rest, so it leaves out phonons, as well as grain boundaries, surfaces, spin–orbit coupling and localisation beyond the cell.", "structures found by": "Three supercells of different shapes each had 200 Mo sites. In each, 50 random Mo atoms were replaced by Ti. Each cell was shaken and relaxed on the learned potential PET-MAD, and PBEsol then relaxed its atoms and its cell. The disorder is frozen in, and wasn't annealed. We didn't calculate whether the crystal would hold so much, or would hold it in this form, so a real film may instead have other defects, clusters or a second phase.", "our tests": "We compared about 680 of our results with about 3 defects for each 100 sites, in PBEsol, with the dilute limit by another method and program, which they needn't match exactly. In hosts with ample carriers, about 530 defects with no spin gave a median of 0.99 times that limit, with four fifths between 0.78 and 1.22 times, and all between 0.3 and 2.5. Another 70 weak scatterers, whose limit is under 5 µΩ·cm, gave 0.8 to 2.3 times, and 34 that were run with spin 0.2 to 1.9. In semimetals and other hosts with few carriers, 46 gave 0.1 to 3.3 times. That leaves out the cases that we call unresolved and ten whose guests lay in another place, and no larger amount was compared. The functionals share these errors, so their spread is no bound on them.", "lab check": "This method narrowly passed its lab check on crystals. r²SCAN (or PBEsol, for three with moments) was off by a factor of 1.32 on average, where our limit for passing is 1.35, against the measured residual resistivities of 21 crystals with 2 to 26% of vacancies or solutes. It gave 0.6 to 1.3 times the measured value, but 3.5 times for one nitride whose perfect crystal is unstable. It put in the right order all ten pairs that differ only in amount, and whose measured values differ by over 20%. None had interstitials or exchanged atoms, and none was of NiAl, TiN, Ru, Mo, Rh or Ir.", "results": {"r²SCAN": {"the residual resistivity, in µΩ·cm": 22.2, "the same from each cell alone, µΩ·cm": [21.8, 21.0, 23.8], "the same from η of 0.2 to 0.6 eV, µΩ·cm": 24.4, "the same for the perfect crystal, which should give zero, µΩ·cm": 0.1, "states at the Fermi level, per eV and atom": 0.7, "the perfect crystal's states there": 0.52}, "PBEsol": {"the residual resistivity, in µΩ·cm": 20.7, "the same from each cell alone, µΩ·cm": [20.7, 19.8, 21.7], "the same from η of 0.2 to 0.6 eV, µΩ·cm": 22.9, "the same for the perfect crystal, which should give zero, µΩ·cm": 0.1, "states at the Fermi level, per eV and atom": 0.74, "the perfect crystal's states there": 0.57}, "LDA": {"the residual resistivity, in µΩ·cm": 20.1, "the same from each cell alone, µΩ·cm": [20.3, 19.3, 20.6], "the same from η of 0.2 to 0.6 eV, µΩ·cm": 22.2, "the same for the perfect crystal, which should give zero, µΩ·cm": 0.1, "states at the Fermi level, per eV and atom": 0.73, "the perfect crystal's states there": 0.57}}, "the methods' range, as % of their mean": 10, "the resistivity over the number of defects for each 100 of all the sites, µΩ·cm": {"r²SCAN": 0.89, "PBEsol": 0.83, "LDA": 0.8}, "each element's rough share of the states at the Fermi level within the atoms' spheres, in r²SCAN, %": {"Mo": 65, "Ti": 35}, "the relaxed cells, in PBEsol": {"density, g/cm³": 9.14, "the perfect crystal's density, g/cm³": 10.5, "swelling over the perfect crystal with as many sites, % by volume (unsure by 0.5 points or more)": 0.2, "the largest principal strain of any cell against the perfect crystal, at equal volumes, % (unsure by up to 2 points)": 0.2, "rms move of the atoms from their sites, Å": 0.04, "shortest and typical distance from an atom of the first element to the nearest of the second, Å": {"Ti–Ti": [2.69, 2.76], "Ti–Mo": [2.6, 2.68], "Mo–Mo": [2.63, 2.67]}}, "the first cell": {"vectors, Å": [[-3.133, -6.252, -12.502], [3.116, -12.496, 6.251], [-14.049, -1.572, 4.681]], "atoms, Å": [["Ti", -10.96, -14.05, -4.72], ["Ti", -4.71, -7.8, -10.97], ["Ti", -9.4, -15.66, -3.09], ["Ti", -7.78, -14.07, -4.72], ["Ti", -3.15, -9.43, -9.37], ["Ti", -4.73, -14.08, -4.7], ["Ti", -15.62, -9.37, -6.26], ["Ti", -10.94, -7.83, -7.83], ["Ti", -14.07, -14.07, -1.6], ["Ti", -9.39, -12.44, -3.11], ["Ti", -6.27, -9.39, -6.26], ["Ti", -9.39, -15.64, 0.0], ["Ti", -7.74, -14.04, -1.56], ["Ti", -15.56, -9.39, -3.16], ["Ti", -4.78, -14.08, -1.61], ["Ti", -3.1, -12.5, -3.16], ["Ti", -3.13, -15.62, 0.02], ["Ti", -0.03, -15.62, -0.02], ["Ti", -12.52, -9.37, -3.16], ["Ti", -6.26, -6.27, -6.28], ["Ti", -4.68, -7.85, -4.63], ["Ti", -3.12, -6.23, -6.25], ["Ti", -9.39, -15.63, 3.09], ["Ti", -4.73, -10.94, -1.57], ["Ti", -3.09, -12.58, 0.02], ["Ti", -1.53, -10.92, -1.56], ["Ti", -14.03, -10.92, 1.51], ["Ti", -12.53, -6.28, -3.16], ["Ti", -10.88, -7.81, -1.53], ["Ti", -4.69, -4.74, -4.6], ["Ti", -3.07, -6.26, -3.08], ["Ti", -9.36, -15.63, 6.23], ["Ti", -4.73, -10.94, 1.59], ["Ti", -3.12, -9.32, 0.03], ["Ti", -4.69, -14.02, 4.73], ["Ti", -12.5, -12.49, 6.23], ["Ti", -12.56, -6.2, -0.03], ["Ti", -10.86, -4.76, -1.61], ["Ti", -12.45, -9.38, 3.16], ["Ti", -10.91, -7.81, 1.52], ["Ti", -6.26, -3.12, -3.14], ["Ti", -9.38, -9.4, 3.16], ["Ti", -10.98, -14.12, 7.84], ["Ti", -9.39, -12.49, 6.25], ["Ti", -1.57, -10.94, 4.7], ["Ti", -9.42, -3.13, 0.03], ["Ti", -9.39, -9.41, 6.21], ["Ti", -9.37, -12.5, 9.37], ["Ti", -7.76, -1.55, 1.59], ["Ti", -4.67, -1.57, 1.55], ["Mo", -9.41, -18.73, -3.12], ["Mo", -7.8, -17.19, -4.7], ["Mo", -6.27, -15.62, -6.27], ["Mo", -6.25, -18.74, -3.1], ["Mo", -4.7, -17.2, -4.71], ["Mo", -3.12, -15.62, -6.26], ["Mo", -1.59, -14.07, -7.84], ["Mo", -1.58, -17.2, -4.69], ["Mo", -14.06, -14.07, -4.68], ["Mo", -12.53, -12.51, -6.26], ["Mo", -14.07, -17.16, -1.54], ["Mo", -12.51, -15.66, -3.15], ["Mo", -9.39, -12.48, -6.28], ["Mo", -7.84, -10.96, -7.83], ["Mo", -6.24, -9.39, -9.35], ["Mo", -12.5, -18.76, -0.04], ["Mo", -10.95, -17.21, -1.56], ["Mo", -6.25, -12.47, -6.3], ["Mo", -4.71, -10.98, -7.82], ["Mo", -7.8, -17.22, -1.56], ["Mo", -6.27, -15.68, -3.14], ["Mo", -3.11, -12.49, -6.25], ["Mo", -1.58, -10.94, -7.82], ["Mo", -4.71, -17.18, -1.6], ["Mo", -3.11, -15.63, -3.12], ["Mo", -1.59, -14.09, -4.73], ["Mo", -0.03, -15.62, -3.11], ["Mo", -14.03, -7.83, -7.82], ["Mo", -14.06, -10.98, -4.72], ["Mo", -12.51, -9.39, -6.25], ["Mo", -12.49, -12.47, -3.14], ["Mo", -10.95, -10.95, -4.71], ["Mo", -9.36, -9.37, -6.24], ["Mo", -7.85, -7.83, -7.84], ["Mo", -6.25, -6.24, -9.35], ["Mo", -12.49, -15.64, 0.0], ["Mo", -10.98, -14.04, -1.57], ["Mo", -7.82, -10.94, -4.7], ["Mo", -4.67, -7.84, -7.84], ["Mo", -3.15, -6.23, -9.35], ["Mo", -10.98, -17.19, 1.54], ["Mo", -6.26, -12.46, -3.16], ["Mo", -4.69, -10.94, -4.68], ["Mo", -3.14, -9.37, -6.27], ["Mo", -7.8, -17.19, 1.55], ["Mo", -6.26, -15.66, 0.02], ["Mo", -1.57, -10.94, -4.7], ["Mo", -1.55, -14.05, -1.59], ["Mo", -0.01, -12.49, -3.17], ["Mo", -14.06, -7.8, -4.73], ["Mo", -12.5, -6.25, -6.24], ["Mo", -14.06, -10.99, -1.55], ["Mo", -10.91, -7.82, -4.72], ["Mo", -9.36, -6.25, -6.25], ["Mo", -12.47, -12.51, -0.01], ["Mo", -10.93, -10.91, -1.57], ["Mo", -9.38, -9.4, -3.13], ["Mo", -7.81, -7.83, -4.66], ["Mo", -4.69, -4.7, -7.86], ["Mo", -12.47, -15.62, 3.11], ["Mo", -10.96, -14.05, 1.56], ["Mo", -9.39, -12.51, 0.0], ["Mo", -7.79, -10.92, -1.56], ["Mo", -6.26, -9.36, -3.14], ["Mo", -7.82, -14.04, 1.54], ["Mo", -6.27, -12.5, 0.04], ["Mo", -3.09, -9.37, -3.12], ["Mo", -1.57, -7.82, -4.73], ["Mo", -6.25, -15.62, 3.13], ["Mo", -4.72, -14.05, 1.59], ["Mo", -1.56, -14.07, 1.59], ["Mo", -0.04, -12.53, 0.0], ["Mo", 1.56, -14.04, 1.55], ["Mo", -15.59, -6.26, -3.17], ["Mo", -14.08, -7.83, -1.56], ["Mo", -12.49, -9.37, -0.02], ["Mo", -9.35, -6.27, -3.17], ["Mo", -7.83, -4.71, -4.69], ["Mo", -12.49, -12.5, 3.13], ["Mo", -10.93, -10.95, 1.52], ["Mo", -9.35, -9.4, 0.02], ["Mo", -7.81, -7.81, -1.56], ["Mo", -6.24, -6.24, -3.08], ["Mo", -10.96, -14.08, 4.66], ["Mo", -9.38, -12.52, 3.14], ["Mo", -7.8, -10.95, 1.56], ["Mo", -6.25, -9.35, 0.0], ["Mo", -4.69, -7.82, -1.56], ["Mo", -1.54, -4.67, -4.68], ["Mo", -7.79, -14.06, 4.65], ["Mo", -6.28, -12.5, 3.15], ["Mo", -1.52, -7.8, -1.55], ["Mo", -3.13, -12.53, 3.1], ["Mo", -1.55, -10.93, 1.59], ["Mo", -0.03, -9.36, -0.01], ["Mo", -1.59, -14.03, 4.72], ["Mo", -0.01, -12.5, 3.12], ["Mo", -14.12, -4.7, -1.58], ["Mo", -14.05, -7.83, 1.57], ["Mo", -9.32, -6.23, 0.01], ["Mo", -7.81, -4.7, -1.55], ["Mo", -10.95, -10.95, 4.67], ["Mo", -7.81, -7.81, 1.54], ["Mo", -6.22, -6.25, 0.02], ["Mo", -4.67, -4.67, -1.54], ["Mo", -3.15, -3.12, -3.13], ["Mo", -7.77, -10.95, 4.67], ["Mo", -6.28, -9.37, 3.14], ["Mo", -4.69, -7.81, 1.59], ["Mo", -3.12, -6.25, 0.0], ["Mo", -1.54, -4.68, -1.55], ["Mo", -7.79, -14.07, 7.83], ["Mo", -6.3, -12.5, 6.26], ["Mo", -4.66, -10.94, 4.69], ["Mo", -3.14, -9.36, 3.12], ["Mo", -1.55, -7.8, 1.58], ["Mo", -0.01, -6.24, 0.02], ["Mo", -3.14, -12.47, 6.26], ["Mo", -0.02, -9.36, 3.12], ["Mo", -0.01, -12.49, 6.24], ["Mo", 1.53, -10.94, 4.7], ["Mo", -14.08, -4.68, 1.56], ["Mo", -12.49, -6.25, 3.11], ["Mo", -10.93, -4.72, 1.58], ["Mo", -12.48, -9.41, 6.24], ["Mo", -10.94, -7.77, 4.69], ["Mo", -9.36, -6.26, 3.14], ["Mo", -7.79, -4.69, 1.58], ["Mo", -6.24, -3.15, -0.02], ["Mo", -10.97, -10.94, 7.84], ["Mo", -7.79, -7.8, 4.68], ["Mo", -6.24, -6.26, 3.11], ["Mo", -4.69, -4.67, 1.57], ["Mo", -3.11, -3.14, -0.02], ["Mo", -1.59, -1.58, -1.55], ["Mo", -7.8, -10.92, 7.81], ["Mo", -6.27, -9.4, 6.26], ["Mo", -4.68, -7.82, 4.7], ["Mo", -3.13, -6.25, 3.11], ["Mo", -1.57, -4.69, 1.55], ["Mo", 0.01, -3.15, -0.01], ["Mo", -1.57, -7.85, 4.69], ["Mo", -0.02, -6.25, 3.13], ["Mo", -12.5, -3.13, 3.13], ["Mo", -12.49, -6.27, 6.23], ["Mo", -10.92, -4.69, 4.67], ["Mo", -9.39, -3.14, 3.1], ["Mo", -7.81, -4.68, 4.68], ["Mo", -6.23, -3.16, 3.13], ["Mo", -10.93, -14.06, 10.92]]}, "run_times": ["relaxations with the learned potential PET-MAD, and not DFT, 4 runs (200 atoms): 16 to 41 s each on 4 vCPUs (AMD EPYC, Intel Xeon).", "PBEsol relaxation, in VASP, 8 runs (200 atoms): 509 to 3,099 s each on 32 vCPUs (AMD EPYC, Intel Xeon).", "r²SCAN single point with optical matrix elements, in VASP, 6 runs (200 atoms): 2,181 to 5,046 s each on 32 vCPUs (AMD EPYC, Intel Xeon).", "PBEsol single point with optical matrix elements, in VASP, 6 runs (200 atoms): 1,168 to 4,750 s each on 32 vCPUs (AMD EPYC).", "LDA single point with optical matrix elements, in VASP, 6 runs (200 atoms): 1,130 to 3,433 s each on 32 vCPUs (AMD EPYC, Intel Xeon)."]}